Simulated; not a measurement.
{"material": "amorphous B₆₂Si₂₆Zr₁₂ oxide", "family": "silicate glasses and oxynitrides", "design": {"base": "B", "second": "Zr", "second_percent": 12, "third": "Si", "third_percent": 26, "fourth": null, "fourth_percent": 0, "nitrogen": 0}, "nominal_atomic_percent": {"B": 23.05, "O": 62.83, "Si": 9.67, "Zr": 4.46}, "method": "The learned potential PET-MAD-S 1.6 cooled 6 melts of about 100 atoms (starting temperature 3900 to 4500 K) at 110 to 120 K/ps, with its pressure corrected to DFT's, to 45% of their starting temperature, and then to 300 K in a few ps. r²SCAN+rVV10 then relaxed each glass's atoms and volume at 0 K. Springs kept the hot anions from pairing. So fast a quench leaves more disorder than a real glass has, and the composition may really crystallise or unmix. VASP then calculated the cells in r²SCAN+rVV10 at one k-point, without spin. A cell counts as relaxed if no force is over 0.15 eV/Å. A learned potential proposes how the ions follow a strain or a field, and directions in which it slides are pinned. That can leave one cell's modulus a fifth too high. The moduli are Voigt's averages, an upper bound. Neighbours are counted within 1.32 times the cation's usual distance to its three nearest anions, and their means are over the cations. The mean bond length averages each kind of bond's median. The formation energy is from the elements' crystals and molecules, whose runs had their own cutoff and k-meshes, with no correction. The electrons' responses are plain r²SCAN's. The spectrum is of independent electrons on a finer mesh, with the empty bands raised by HSE06's shift. Tauc's line is fitted where α is 30,000 to 200,000 per cm, and no gap is given where it ends well below the cells' lowest transitions. The index is at 633 nm, from ε∞ in a finite field, with that spectrum's dispersion.", "check_against_measurements": {"summary": "Against measurements on dense films and bulk glasses of oxides and oxynitrides, this method's mean error, and its root-mean-square error in a change, were: density 1% low and 5% (45 cases); Young's modulus 18% low and 21% (29 cases); index 1% high and 3% (34 cases); dielectric constant κ 3% low and 37% (76 cases); Tauc gap 13% low and 23% (31 cases, and 1 with no value). Over amorphous materials of all sorts, they were 1% high and 2% for 50 bond lengths, and 1% high and 13% for 53 coordination numbers. No formation energy or thermal conductivity was compared.", "properties": {"density": {"bar": "met", "least_change_taken_as_resolved": "12%"}, "Young's modulus": {"bar": "missed, with an error in a change of 21% (23% among films), against a bar of 11% and 64% for predicting no change", "least_change_taken_as_resolved": "26%"}, "refractive index": {"bar": "missed, with an error in a change of 4.1% among films, against a bar of 3.5% and 19% for predicting no change", "least_change_taken_as_resolved": "7%"}, "dielectric constant κ": {"bar": "missed, with an error in a change of 37% (45% among films), against a bar of 15% and 90% for predicting no change", "least_change_taken_as_resolved": "57%"}, "Tauc gap": {"bar": "missed, with an error in a change of 23%, against a bar of 9% and 39% for predicting no change", "least_change_taken_as_resolved": "26%"}, "mean bond length": {"bar": "missed, with an error in a change of 2.7% among films, against a bar of 2% and 22% for predicting no change", "least_change_taken_as_resolved": "4%"}, "mean coordination number": {"bar": "missed, with an error in a change of 13% (15% among films), against a bar of 10% and 69% for predicting no change", "least_change_taken_as_resolved": "17%"}}}, "density_g_per_cm3": {"mean": 2.403, "standard_error": 0.06, "cells": 6}, "youngs_modulus_gpa": {"mean": 40.188, "standard_error": 4.623, "cells": 6}, "refractive_index": {"mean": 1.557, "standard_error": 0.021, "cells": 4}, "static_dielectric_constant": {"mean": 4.858, "standard_error": 0.235, "cells": 4}, "tauc_gap_ev": {"mean": 6.05, "standard_error": 0.125, "cells": 4}, "mean_coordination": {"mean": 3.613, "standard_error": 0.024, "cells": 6}, "mean_bond_length_angstrom": {"mean": 1.574, "standard_error": 0.009, "cells": 6}, "formation_energy_ev_per_atom": {"mean": -2.766, "standard_error": 0.009, "cells": 6}, "reuss_lower_bound_on_youngs_modulus_gpa": 32.043, "neighbours": {"B": {"O": {"number": 3.007, "median_distance_angstrom": 1.367}}, "O": {"B": {"number": 1.107, "median_distance_angstrom": 1.367}, "Si": {"number": 0.619, "median_distance_angstrom": 1.619}, "Zr": {"number": 0.413, "median_distance_angstrom": 2.06}}, "Si": {"O": {"number": 4.0, "median_distance_angstrom": 1.619}}, "Zr": {"O": {"number": 5.962, "median_distance_angstrom": 2.06}}}, "spectrum": {"note": "Near and below the gap it includes the defect states that so fast a quench leaves.", "photon_energy_ev": [5.0, 5.5, 6.0, 6.5, 7.0, 7.5, 8.0, 8.5, 9.0], "epsilon_2": [0.0, 0.002, 0.024, 0.134, 0.439, 0.829, 1.106, 1.135, 1.219]}, "notes_on_the_results": {"remarks": ["HSE06's highest filled and lowest empty levels at Γ, which may be a defect's, lie 6.48, 5.20, 5.39, 5.44 eV apart in the cells. It puts the six levels on each side of the gap 1.24 eV further apart, on average, than r²SCAN does.", "Tauc's line is fitted to the cells' mean r²SCAN spectrum of independent electrons, raised by that much, where α is 30,000 to 200,000 cm⁻¹. α first reaches 10,000 cm⁻¹ at 6.25 eV and 100,000 cm⁻¹ at 7.10 eV.", "The cells' own indices are 1.514, 1.609, 1.570, 1.532, and those cells' mean density is 2.412 g/cm³."]}, "run_times": ["melt and quench on the learned potential PET-MAD-S 1.6 (with VASP's single points, to correct its pressure), 6 runs (97 to 102 atoms): 2,777 to 9,282 s each on 4 vCPUs (AMD EPYC, Intel Xeon).", "r²SCAN+rVV10 relaxation in VASP, 6 runs (97 to 102 atoms): 296 to 2,071 s each on 16 vCPUs (AMD EPYC, Intel Xeon).", "r²SCAN response to a field in VASP, 4 runs (97 to 102 atoms): 662 to 1,539 s each on 16 vCPUs (AMD EPYC, Intel Xeon).", "r²SCAN response to a field in VASP (again, by damped steps, as the Born charges had missed their sum rule) (102 atoms): 2,541 s on 16 vCPUs (AMD EPYC).", "r²SCAN+rVV10 force constants in VASP, 4 runs (97 to 102 atoms): 598 to 855 s each on 16 vCPUs (AMD EPYC, Intel Xeon).", "r²SCAN+rVV10 elastic constants in VASP, 6 runs (97 to 102 atoms): 715 to 1,237 s each on 16 vCPUs (AMD EPYC).", "HSE06 levels in VASP, 4 runs (97 to 102 atoms): 107 to 193 s each on 16 vCPUs (AMD EPYC, Intel Xeon).", "r²SCAN optical spectrum in VASP, 4 runs (97 to 102 atoms): 414 to 1,011 s each on 16 vCPUs (AMD EPYC)."]}